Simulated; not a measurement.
{"formula": "Sn5As4P", "space_group": "I4/mmm", "property": "orbital make-up of the electronic states", "method": {"name": "r²SCAN, with Löwdin's projections of the states", "program": "our DFT code", "known_error": "In our tests on 61 crystals, our DFT code and VASP agreed within 0.05 eV on a centre and 1 point on a share nine times in ten, but another choice of orbitals often changes a share by 10 to 60% of itself, and typically moves a centre by 0.1 eV, or by 0.3 for an early metal's d and 0.7 for a metal's p."}, "notes": ["Our DFT code projects the states on free atoms' orbitals, made orthogonal by Löwdin's method, and our own script averages over energy, so counts and shares are approximate.", "A shell's centre is the mean energy of the middle 80% of its filled states, over all its element's atoms, and its marks are the means around their 10% and 90% points. Its count includes its share of the bonds, so a formally empty shell has one too.", "Energies are from the Fermi level, and states are counted down to −17 eV. A shell may have gaps between its marks, so its centre is a mean and needn't be a level. Weight in a distant band can pull a mark far out, and the centre too.", "Densities of states are of both spins, and are converged to about 5%, except beside narrow peaks and in dips. Those at the Fermi level are averaged over about 0.1 eV, so beside a steep edge they take in its tail.", "The rest of the states lies in shells that aren't named, such as most elements' outer s, or in no orbital, as between the atoms.", "These states are calculated without spin–orbit coupling, which would split Sn 5p."], "values": {"filled_shells": {"Sn 5s": {"electrons_per_atom": 1.6, "centre_eV": -6.84, "lower_mark_eV": -11.2, "upper_mark_eV": -1.7}, "Sn 5p": {"electrons_per_atom": 2.1, "centre_eV": null, "lower_mark_eV": null, "upper_mark_eV": -1.1}, "As 4s": {"electrons_per_atom": 1.7, "centre_eV": -10.86, "lower_mark_eV": -12.7, "upper_mark_eV": -5.1}, "As 4p": {"electrons_per_atom": 3.6, "centre_eV": -3.3, "lower_mark_eV": -7.4, "upper_mark_eV": -0.9}, "P 3p": {"electrons_per_atom": 3.7, "centre_eV": -3.23, "lower_mark_eV": -7.3, "upper_mark_eV": -1.0}}, "states_at_the_fermi_level_per_eV_per_atom": 0.31, "mean_states_per_eV_per_atom_in_ranges_from_the_fermi_level": {"−1.5 to 0 eV": 0.43, "−0.3 to 0 eV": 0.32, "0 to 0.3 eV": 0.34, "0 to 1.5 eV": 0.33}, "shares_at_the_fermi_level_percent": {"Sn 5p": 32, "As 4p": 31, "Sn 5s": 21, "P 3p": 9, "As 4s": 3, "the rest": 4}, "states_at_the_fermi_level_per_eV_per_atom_of_its_element": {"Sn 5s": 0.13, "Sn 5p": 0.2, "As 4s": 0.025, "As 4p": 0.25, "P 3p": 0.27}}, "structure": {"cell": {"a": 4.042, "c": 28.532}, "sites": [["Sn", "2a", 0, 0, 0], ["Sn", "4e", 0, 0, 0.2005], ["Sn", "4e", 0, 0, 0.403], ["As", "4e", 0, 0, 0.0994], ["As", "4e", 0, 0, 0.3006], ["P", "2b", 0, 0, 0.5]], "relaxed_in": "r²SCAN", "starting_structure": "a calculated one from the Alexandria database"}, "ground_state": {"method": "r²SCAN", "program": "our DFT code", "energy_above_hull_meV_per_atom": 37, "magnetic_order": "none"}, "notes_on_the_results": {"notes": ["Part of Sn 5p lies far down, among the s bands, which pull its lower mark down to −11.7 eV, and can pull its centre too, which comes out at −4.41 eV, so neither is given as a value.", "Within 1.5 eV of the Fermi level the density of states, per eV and atom and averaged over about 0.1 eV, is highest (0.59) at −1.30 eV. Within 1.5 eV of the Fermi level it is lowest (0.13) at +1.40 eV."]}, "run_times": {"this_property": ["Our DFT code, r²SCAN single point with density of states (10 atoms, 9×9×9 k-mesh, 16×16×16 k-mesh for the density of states): 38 s on 16 vCPUs (AMD EPYC)."]}}